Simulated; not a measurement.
{"material": "amorphous Si₃₆Ge₂₄Te₄₀", "family": "infrared chalcogenide glasses", "design": {"base": "Ge", "second": "Si", "second_percent": 36, "third": "Te", "third_percent": 40, "fourth": null, "fourth_percent": 0}, "nominal_atomic_percent": {"Ge": 24.0, "Si": 36.0, "Te": 40.0}, "method": "One cell of this glass, which learned potentials quenched from the melt and DFT then relaxed. One cell's values scatter about the glass's. The melts were cooled under a load, which was chosen to bring six trial glasses near their measured densities. So fast a quench leaves more disorder than a real glass has, and the composition may really crystallise or unmix. VASP then calculated the cells in r²SCAN+rVV10 at one k-point, without spin. A learned potential proposes how the ions follow a strain or a field, and directions in which it slides are pinned. That can leave one cell's modulus a fifth too high. The moduli are Voigt's averages, an upper bound. Neighbours are counted within 0.4 Å of the sum of their covalent radii but not across four-membered rings, and their means are over the atoms. The mean bond length averages each kind of bond's median. The formation energy is from the elements' crystals and molecules, with no correction. The electrons' responses are plain r²SCAN's. The spectrum is of independent electrons on a finer mesh, with the empty bands raised by HSE06's shift. Tauc's line is fitted where α is 100,000 to 400,000 per cm. The index is at 1550 nm, from that spectrum alone. The index leaves out the defects' absorption, below the Tauc gap or under 0.25 eV in r²SCAN. A nearly gapless cell's index can be a fifth from the others'.", "check_against_measurements": {"summary": "Against measurements on chalcogenide films and glasses, this method's mean error, and its root-mean-square error in a change, were: density 3% low and 4% (32 cases, and 1 with no value); Young's modulus 14% low and 20% (32 cases); index 7% high and 11% (18 cases); dielectric constant κ 4% high and 24% (8 cases, and 2 with no value); Tauc gap 22% low and 29% (27 cases). Over amorphous materials of all sorts, they were 1% high and 2% for 50 bond lengths, and 1% high and 13% for 53 coordination numbers. Between like materials the Tauc gap did no better than predicting no change. There were too few cases to judge dielectric constant κ. No formation energy or thermal conductivity was compared.", "properties": {"density": {"bar": "met", "least_change_taken_as_resolved": "10%"}, "Young's modulus": {"bar": "missed, with an error in a change of 20%, against a bar of 13% and 44% for predicting no change", "least_change_taken_as_resolved": "22%"}, "refractive index": {"bar": "missed, with an error in a change of 11%, against a bar of 3.5% and 22% for predicting no change", "least_change_taken_as_resolved": "13%"}, "mean bond length": {"bar": "missed, with an error in a change of 2.7% among films, against a bar of 2% and 22% for predicting no change", "least_change_taken_as_resolved": "4%"}, "mean coordination number": {"bar": "missed, with an error in a change of 13% (15% among films), against a bar of 10% and 69% for predicting no change", "least_change_taken_as_resolved": "17%"}}, "failed": {"Tauc gap, between like materials": "an error in a change of 29%, against a bar of 9% and 24% for predicting no change"}}, "atoms_in_the_cell": {"Ge": 24, "Si": 36, "Te": 40}, "density_g_per_cm3": 4.404, "youngs_modulus_gpa": 38.366, "mean_coordination": 3.2, "mean_bond_length_angstrom": 2.499, "formation_energy_ev_per_atom": 0.08, "static_dielectric_constant": 14.503, "refractive_index": 3.782, "tauc_gap_ev": 0.867, "bulk_modulus_gpa": 26.092, "shear_modulus_gpa": 15.286, "electronic_dielectric_constant": 11.5, "hse06_gap_between_levels_at_gamma_ev": 1.031, "failures": [], "structure_from_the_learned_potential": {"cubic_cell_side_angstrom": 14.358, "positions_angstrom": {"Ge": [[10.916, 4.287, 11.484], [12.268, 0.783, 13.126], [3.062, 11.264, 7.222], [10.563, 5.44, 5.753], [10.699, 1.879, 11.697], [5.334, 2.807, 11.397], [10.445, 10.818, 0.68], [12.912, 2.623, 1.807], [3.485, 11.258, 0.814], [2.009, 2.217, 11.947], [8.868, 3.705, 6.417], [4.025, 10.466, 9.357], [0.75, 10.687, 7.925], [11.222, 13.56, 8.719], [2.659, 8.22, 3.545], [7.787, 14.118, 5.094], [4.309, 0.314, 2.302], [9.8, 6.718, 0.807], [10.643, 1.571, 9.256], [3.746, 5.888, 3.889], [6.749, 13.766, 7.246], [5.51, 11.638, 4.05], [0.626, 10.539, 10.468], [13.688, 4.178, 0.06]], "Si": [[9.044, 1.572, 0.641], [7.922, 14.112, 1.573], [4.548, 0.105, 14.218], [4.012, 2.216, 13.307], [5.804, 11.051, 0.288], [0.129, 4.955, 3.937], [8.726, 4.507, 10.48], [2.339, 4.539, 11.389], [5.2, 0.897, 10.032], [9.752, 12.275, 11.81], [7.428, 3.512, 12.154], [6.249, 13.247, 10.707], [6.61, 1.561, 8.292], [11.318, 1.104, 0.952], [6.614, 13.238, 14.218], [6.547, 3.008, 3.211], [7.888, 13.694, 12.301], [13.409, 11.381, 6.405], [4.572, 4.114, 0.222], [12.014, 12.886, 12.414], [0.538, 8.524, 4.733], [8.581, 1.55, 12.696], [6.738, 3.993, 5.337], [14.353, 1.983, 13.256], [6.903, 4.537, 14.206], [9.693, 11.82, 9.475], [8.136, 3.517, 1.579], [10.833, 9.764, 8.925], [4.601, 11.705, 11.39], [9.561, 12.54, 2.267], [9.689, 7.694, 8.594], [12.633, 4.646, 9.866], [6.512, 0.616, 3.233], [4.411, 3.896, 2.564], [7.38, 12.159, 8.905], [8.627, 2.881, 8.664]], "Te": [[11.472, 9.807, 6.477], [12.985, 6.925, 4.316], [13.321, 13.174, 10.257], [14.161, 10.848, 4.036], [5.923, 6.401, 5.241], [6.488, 9.835, 8.567], [11.699, 13.752, 2.742], [4.252, 4.6, 9.793], [10.798, 8.72, 2.143], [6.454, 9.765, 2.282], [12.508, 13.727, 6.438], [4.132, 13.619, 6.698], [11.791, 6.302, 8.122], [5.352, 9.651, 12.624], [12.977, 2.58, 8.505], [12.887, 11.3, 14.135], [3.235, 5.924, 13.366], [2.168, 9.035, 1.072], [7.351, 7.004, 14.283], [1.101, 8.227, 7.167], [8.86, 11.791, 4.594], [2.929, 2.143, 3.572], [11.753, 5.975, 13.389], [8.874, 7.514, 6.211], [9.115, 10.113, 12.936], [9.998, 4.869, 2.633], [13.122, 2.889, 4.366], [9.718, 1.557, 5.174], [0.654, 1.064, 1.108], [4.224, 9.615, 5.382], [0.333, 5.929, 10.66], [2.98, 12.553, 3.041], [7.928, 6.875, 10.193], [2.656, 0.725, 9.798], [2.805, 12.838, 13.025], [1.146, 5.365, 1.611], [5.045, 2.706, 6.68], [12.622, 9.147, 10.597], [2.659, 8.512, 10.321], [2.019, 4.91, 5.612]]}}, "structure_relaxed_by_dft": {"cubic_cell_side_angstrom": 14.363, "positions_angstrom": {"Ge": [[11.039, 4.237, 11.461], [12.293, 0.729, 13.122], [3.081, 11.293, 7.258], [10.599, 5.473, 5.65], [10.75, 1.834, 11.64], [5.365, 2.771, 11.39], [10.361, 10.825, 0.784], [13.026, 2.57, 1.773], [3.476, 11.268, 0.807], [2.004, 2.16, 11.881], [8.908, 3.731, 6.39], [4.066, 10.455, 9.371], [0.757, 10.645, 7.908], [11.243, 13.517, 8.753], [2.67, 8.256, 3.535], [7.797, 14.148, 5.082], [4.295, 0.362, 2.319], [9.391, 7.025, 0.64], [10.682, 1.527, 9.211], [3.849, 5.935, 3.789], [6.83, 13.785, 7.27], [5.515, 11.724, 4.132], [0.638, 10.514, 10.451], [13.725, 4.065, 14.318]], "Si": [[9.081, 1.648, 0.648], [7.916, 14.203, 1.559], [4.537, 0.123, 14.214], [3.976, 2.188, 13.263], [5.81, 11.106, 0.287], [0.121, 4.988, 3.835], [8.801, 4.475, 10.527], [2.323, 4.495, 11.342], [5.242, 0.874, 10.001], [9.746, 12.292, 11.864], [7.432, 3.554, 12.186], [6.267, 13.231, 10.706], [6.669, 1.592, 8.287], [11.344, 1.133, 0.945], [6.609, 13.297, 14.217], [6.558, 3.037, 3.17], [7.902, 13.743, 12.303], [13.406, 11.351, 6.419], [4.514, 4.049, 0.172], [12.029, 12.813, 12.48], [0.534, 8.533, 4.708], [8.626, 1.592, 12.696], [6.768, 3.996, 5.309], [0.031, 1.896, 13.245], [6.818, 4.583, 14.223], [9.695, 11.809, 9.533], [8.143, 3.615, 1.554], [10.85, 9.757, 9.023], [4.629, 11.691, 11.422], [9.514, 12.614, 2.256], [9.774, 7.649, 8.677], [12.711, 4.573, 9.795], [6.509, 0.659, 3.235], [4.427, 3.896, 2.515], [7.414, 12.134, 8.931], [8.679, 2.892, 8.651]], "Te": [[11.455, 9.786, 6.558], [13.007, 7.017, 4.064], [13.351, 13.083, 10.298], [14.125, 10.863, 4.037], [5.967, 6.401, 5.251], [6.529, 9.793, 8.629], [11.672, 13.782, 2.757], [4.271, 4.568, 9.781], [10.332, 8.841, 2.395], [6.505, 9.897, 2.316], [12.497, 13.697, 6.457], [4.18, 13.628, 6.753], [11.877, 6.305, 8.09], [5.336, 9.61, 12.684], [13.093, 2.483, 8.502], [12.835, 11.239, 14.267], [3.213, 5.895, 13.295], [2.131, 9.07, 1.04], [6.606, 6.971, 0.588], [1.168, 8.192, 7.139], [8.862, 11.814, 4.579], [2.929, 2.197, 3.625], [11.818, 5.697, 13.481], [8.855, 7.495, 6.32], [9.124, 10.117, 12.972], [9.852, 5.151, 2.567], [13.074, 2.949, 4.326], [9.728, 1.572, 5.108], [0.738, 0.962, 1.085], [4.211, 9.629, 5.428], [0.409, 5.896, 10.437], [3.009, 12.569, 3.051], [8.125, 6.88, 10.432], [2.692, 0.729, 9.715], [2.814, 12.864, 12.999], [1.145, 5.286, 1.483], [5.086, 2.684, 6.658], [12.642, 9.104, 10.672], [2.738, 8.46, 10.292], [2.035, 4.981, 5.502]]}}, "run_times": ["melt and quench on a learned NEP in LAMMPS, and an anneal on PET-MAD-S 1.6, 6 runs (100 atoms): 1,152 to 1,180 s each on 4 vCPUs (AMD EPYC).", "r²SCAN+rVV10 relaxation in VASP, 6 runs (100 atoms): 266 to 779 s each on 16 vCPUs (AMD EPYC, Intel Xeon).", "r²SCAN response to a field in VASP, 3 runs (100 atoms): 1,437 to 2,373 s each on 16 vCPUs (AMD EPYC, Intel Xeon).", "r²SCAN+rVV10 force constants in VASP, 3 runs (100 atoms): 366 to 921 s each on 16 vCPUs (AMD EPYC, Intel Xeon).", "r²SCAN+rVV10 elastic constants in VASP, 6 runs (100 atoms): 495 to 1,249 s each on 16 vCPUs (AMD EPYC, Intel Xeon).", "HSE06 levels in VASP, 4 runs (100 atoms): 108 to 176 s each on 16 vCPUs (AMD EPYC, Intel Xeon).", "r²SCAN optical spectrum in VASP, 4 runs (100 atoms): 366 to 529 s each on 16 vCPUs (AMD EPYC).", "r²SCAN response to a field in VASP, with no result: 63 s on 16 vCPUs (Intel Xeon)."]}